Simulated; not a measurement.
{"formula": "MgInGa4", "space_group": "Immm", "property": "plasma frequency and Fermi velocity", "method": {"name": "r²SCAN", "program": "The DFT code and BoltzTraP2 26.3.1", "known_error": "In our tests on 28 metals, its plasma frequencies missed the measured ones by 13% in the median and were mostly too high, most of all in the magnets Fe and FeSn, at 1.7 and 2.6 times the measured."}, "notes": ["BoltzTraP2 interpolated the bands from 698 irreducible k-points. The sums over the Fermi surface are at 300 K, without spin–orbit coupling. The plasma frequency is Drude's, unscreened. All electrons are taken to have one mean free path λ, which isn't calculated. Correlations that make electrons heavier are left out."], "structure": {"cell": {"a": 4.245, "b": 7.243, "c": 7.912}, "sites": [["Mg", "2a", 0, 0, 0], ["In", "2d", 0.5, 0, 0.5], ["Ga", "8l", 0, 0.3056, 0.3268]], "relaxed_in": "r²SCAN", "starting_structure": "a calculated one from the Alexandria database"}, "values": {"plasma_frequency_eV": 7.15, "rms_fermi_velocity_1e5_m_per_s": 10.8, "resistivity_times_mean_free_path_1e-16_ohm_m2": 10.9, "lowest_plasma_frequency_eV": 5.72, "highest_plasma_frequency_eV": 8.82, "resistivity_times_mean_free_path_along_best_axis_1e-16_ohm_m2": 7.99, "resistivity_times_mean_free_path_along_worst_axis_1e-16_ohm_m2": 15.2}, "ground_state": {"method": "r²SCAN", "program": "dft", "energy_above_hull_meV_per_atom": 83, "magnetic_order": "none"}, "notes_on_the_results": {"notes": ["The plasma frequency is 8.82 eV along c, 6.57 along b and 5.72 along a, with a root mean square of 7.15. On their own k-mesh, these sums have 0.34 states per eV and atom at the Fermi level.", "The resistivity times λ is 7.99 × 10⁻¹⁶ Ω m² along c, 12.0 along b and 15.2 along a, with a harmonic mean of 10.9."]}, "run_times": {"this_property": ["r²SCAN single point with band energies (6 atoms, 360 k-points, bands at 106 k-points): 15 s on 4 vCPUs (AMD EPYC).", "r²SCAN single point with band energies, 4 runs (6 atoms, 360 k-points): from 9 s (bands at 350 k-points) to 9 s (bands at 320 k-points) on 16 vCPUs (AMD EPYC), summing to 36 s.", "BoltzTraP2, band interpolation and Boltzmann transport, 3 runs (6 atoms, 6 bands): from 12 s (350 irreducible k-points) to 19 s (698 irreducible k-points) on 4 vCPUs (AMD EPYC), summing to 44 s.", "Together these used 14 vCPU-minutes."]}}